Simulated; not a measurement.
{"formula": "Zn8Se7S", "space_group": "F-43m", "property": "point defect", "of": {"defect": "Se on Zn's site", "site": ["Zn", "16e", 0.6216, 0.6216, 0.6216]}, "method": {"name": "r²SCAN supercell at one k-point, searched from several starting structures in PBEsol, corrected for its size, and set against HSE06's band edges, with the energies of the states that are stable or nearly so from a larger supercell of 128 atoms", "program": "VASP 6.6.1, with our DFT code for the band edges and the permittivity, and pydefect 0.10.1 for the correction", "known_error": "This sort of defect wasn't checked systematically, but donors' levels deeper than 0.1 eV were 0.4 eV from measured ones on average, and anion vacancies' 0.6 eV; formation energies were 0.5 eV off for Schottky and Frenkel pairs, nearly all in halides, and a like calculation of neutral oxygen vacancies was 0.8 eV off; those tests had no larger supercell."}, "notes": ["The remaining notes are on the crystal's structure and ground state.", "The gap in r²SCAN is typically 20 to 30% too narrow, by our tests."], "caution": "Some of these results are doubtful; see the notes after them.", "structure": {"cell": {"a": 11.264}, "sites": [["Zn", "16e", 0.1252, 0.1252, 0.1252], ["Zn", "16e", 0.6216, 0.6216, 0.6216], ["Se", "4a", 0, 0, 0], ["Se", "24g", 0.5006, 0.25, 0.25], ["S", "4b", 0.5, 0.5, 0.5]], "relaxed_in": "r²SCAN", "starting_structure": "an ordered model of a disordered alloy, made by putting other elements into a structure from the Materials Project or the Crystallography Open Database and relaxing it with the learned potential PET-OMat"}, "values": {"host_band_gap_eV": 2.47, "stable_charges": [2, 1, 0, -2], "further_charges_may_be_stable": true, "transition_levels": [{"charges": "+2/+1", "above_valence_band_eV": 0.08, "below_conduction_band_eV": 2.39}, {"charges": "+1/0", "above_valence_band_eV": 0.47, "below_conduction_band_eV": 2.0}, {"charges": "0/-2", "above_valence_band_eV": 1.84, "below_conduction_band_eV": 0.63}], "formation_energy_with_fermi_level_at_valence_band_top_eV": {"+2": 1.12, "+1": 1.19, "0": 1.67, "-1": 3.56, "-2": 5.34}, "formation_energy_with_fermi_level_in_mid_gap_eV": 1.67, "growth_for_these_energies": {"favours_the_defect": "most", "chemical_potentials_from_elements_at_0_K_eV": {"Se": 0.0, "Zn": -1.7}, "in_equilibrium_with": ["elemental Se", "solid ZnS from the Materials Project"]}, "opposite_growth": {"chemical_potentials_from_elements_at_0_K_eV": {"Se": -1.7, "Zn": 0.0}, "in_equilibrium_with": ["elemental Zn", "solid ZnS from the Materials Project"], "adds_to_formation_energy_eV": 3.4}, "unpaired_electrons": {"+2": 0, "+1": 1, "0": 0, "-2": 0}, "capture_of_a_carrier": {"charge_before": -2, "captures": "hole", "zero_phonon_line_eV": 1.78, "relaxation_energy_eV": 0.62, "mean_phonon_energy_meV": 15, "huang_rhys_factor": 41.7, "classical_barrier_to_nonradiative_capture_eV": 0.55, "emission_peak_if_radiative_eV": 1.16, "emission_width_at_300_K_eV": 0.43}}, "ground_state": {"method": "r²SCAN", "program": "our DFT code", "energy_above_hull_meV_per_atom": 5, "magnetic_order": "none"}, "notes_on_the_results": {"notes": ["Charges from +4 to −2 were calculated, in a supercell of 64 atoms whose images lie 11.3 Å apart. There, at one mean-value k-point, away from Γ, VASP relaxed 50 defect structures with PBEsol, and then, with r²SCAN, the best at each charge that the defect held. A relaxation stops, often at its first step in the second functional, once it is predicted to gain under 4 meV more in the first or 8 meV in the second, and that gain is counted. One that runs out of steps may have up to 50 meV left. The size correction (after Kumagai and Oba) uses a static permittivity of 9.4. Each of two sites of Zn had its own search through the charges. The numbers here are for the site Zn2, on which the defect costs least in r²SCAN, to within 0.05 eV, at a charge of 0.", "Aligned by the mean electrostatic potential, HSE06's valence-band top lies 0.34 eV below r²SCAN's, and its conduction-band bottom 0.22 eV above r²SCAN's, whose gap is 1.91 eV with the supercell's settings. Unless it is said below, a deep level stays put while those edges move, so its depth changes by that edge's shift.", "With r²SCAN, VASP also relaxed the states that are stable or nearly so in a larger supercell, of 128 atoms whose images lie 15.9 Å apart, and corrected them likewise. That changed their energies by +0.11 eV at +2, +0.02 eV at +1, −0.02 eV at 0, +0.12 eV at −1 and +0.15 eV at −2. The results include those changes, while the structures, the relaxation that follows a capture and any other state's energy are the first cell's. Counting from the valence-band top, the first cell alone gave (+2/+1) at 0.18 eV; (+1/0) at 0.51 eV; (0/−1) at 1.75 eV; (−1/−2) at 1.75 eV.", "The level (0/−2) takes more than one electron at once, but there the charge −1 lies 0.06 eV higher, so near that a negative U isn't shown.", "At a charge of +2, it has 3 Se at 2.46 to 2.57 Å and 1 S at 2.70 Å, where Zn had 1 S at 2.37 Å and 3 Se at 2.46 Å. At a charge of +1, with one unpaired electron and 62% of the atoms' spin on one Se and one S, it has 3 Se at 2.50 to 2.58 Å, where Zn had 1 S at 2.37 Å and 3 Se at 2.46 Å (of which 1 S is now 3.08 Å away), and lies 0.5 Å off the site. At a charge of 0, it has 3 Se at 2.52 to 2.57 Å, where Zn had 1 S at 2.37 Å and 3 Se at 2.46 Å (of which 1 S is now 3.37 Å away), and lies 0.9 Å off the site. At a charge of −2, it has 1 S at 2.36 Å, 2 Zn at 2.55 Å and 1 Se at 2.81 Å, where Zn had 1 S at 2.37 Å and 3 Se at 2.46 Å (of which 2 Se are now 3.47 Å away), and lies 1.5 Å off the site, and one S atom has moved 1.1 Å away from the defect's site.", "These energies put the crystal 5 meV per atom above its competing phases of other formulas, which is within the functional's error, so it is taken as level with them, which narrows the chemical potentials' range or fixes them.", "At a charge of −2 the defect can capture a hole from the valence-band top, which frees 1.78 eV. The atoms then move, by 8.4 amu^½ Å in mass-weighted distance, and give 0.62 eV to phonons, so the emission peaks at 1.16 eV. Of that relaxation, 0.08 eV is the correction for the cell's size, mostly for the ions' polarisation beyond it. The motion and its forces are only those within the cell. By the forces that set off that motion, the phonons' mean energy is 15 meV, and so the Huang–Rhys factor is 42. That makes the band 0.22 eV wide at half its height in the cold, and 0.43 eV at 300 K. The two states' parabolas cross 0.55 eV up, which is the classical barrier to capture without light. Any error in HSE06's gap passes into these energies. This capture is at the level (−1/−2), 1.78 eV above the valence-band top and 0.69 eV below the conduction-band bottom. That isn't among the levels above, since the state at a charge of −1 misses being stable by 0.06 eV where it comes nearest. In that state, with one unpaired electron and 58% of the atoms' spin on one Se, it has 1 S at 2.41 Å and 2 Se at 2.60 to 3.03 Å, where Zn had 1 S at 2.37 Å and 3 Se at 2.46 Å (of which 1 Se is now 3.36 Å away), and lies 1.1 Å off the site. Stiff modes rule the phonons' mean energy, so the Huang–Rhys factor is a lower bound. In our tests in GaN, this method's emission peaks were 0.15 to 0.9 eV too low.", "That near the valence-band top, and at so high a charge, (+2/+1) may not lie in the gap at all, given the error of the correction for the cell's size.", "The levels on the other site are only for information, and are from r²SCAN's energies in the first supercell, counted from HSE06's valence-band top. On Zn1 it costs 0.16 eV more in mid-gap, and has (+2/+1) at 0.28 eV; (+1/0) at 0.76 eV; (0/−2) at 1.83 eV.", "A separate search, for the crystal's doping limits, found this defect lower in the first supercell, with a formation energy at the valence-band top of 0.80 eV at a charge of +2, though perhaps on another site. So a stable charge or a level may be missing or wrong here.", "The level (+2/+1) lies inside r²SCAN's own valence band, and would leave the gap if it moved with that edge to HSE06's. Only the nearest neighbours are listed, so longer bonds may be left out. An element's sites are numbered in the order in which the structure lists them. HSE06 often makes so wide a gap too narrow, by a few tenths of an eV or, in the widest, by over 2 eV, so levels may lie further from one edge or both than is given, and one just inside the true gap may be missed. The edges' error also passes into the formation energies of charged states, and of those with a shallow or localised carrier."]}, "run_times": {"this_property": ["Our DFT code, r²SCAN single point (16 atoms, 3×3×3 k-mesh): 11 s on 4 vCPUs (AMD EPYC).", "Our DFT code, HSE06 single point with band energies (16 atoms, 3×3×3 k-mesh, bands at 1 k-point): 40 s on 16 vCPUs (AMD EPYC).", "Our DFT code, r²SCAN single point with band energies (16 atoms, 4×4×4 k-mesh, bands at 4 k-points): 17 s on 4 vCPUs (AMD EPYC).", "Our DFT code, r²SCAN DFPT Γ-point phonons, permittivity and Born charges with their ground state (16 atoms, 4×4×4 k-mesh, further k-points of its own for the field's response): 63 s on 16 vCPUs (AMD EPYC).", "pydefect, finite-size charge corrections, 52 runs: 1 to 3 s each on 4 vCPUs, summing to 1.9 min.", "Its runs, timed or not, include those on the perfect crystal, and any on an element, but not those behind its hull of competing phases."]}}